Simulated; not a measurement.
{"subject": "A step of wet etching: the Si–O bond of Si(CH₃)₂(OH)–OSiH₃, attacked in water by water, helped by H₃PO₄, with 3 further water molecules", "context": "The cluster is a free molecule that stands for one site of a low-k organosilicate, with no lattice to hold it. The etchant is met in hot phosphoric acid. Clusters and etchants are crossed systematically, so this needn't be a workable etch, and one step's rate isn't a film's etch rate.", "cluster_smiles": "C[Si:1](C)(O)[O:2][SiH3]", "etchant_smiles": "[OH2:3].OP(O)(O)=O", "numbered_atoms": "1 is the centre, 2 leaves it, and 3 or an atom like it attacks. Protons on N, O, S and halogens are free to move, so the names are of the starting forms.", "total_charge": 0, "method": {"search": "A learned potential (OrbMol-v2), with a correction for the solvent that we fitted to DFT, searched at random for the complexes, intermediates and saddles, with protons passing directly or by way of the other molecules. It kept only paths on which the named etchant breaks the named bond, though a water may bind the centre too, and which leave the cluster's other bonds whole. So an attack by another of the molecules, on another bond or on a capping group may be faster. Most of that search ran on a quicker network that we taught to copy the potential, which then refined the lowest. All structures are closed shells, so no path by way of radicals, or of the solid's own electrons and holes, was searched.", "structures_and_vibrations": "B3LYP-D4 in PySCF, in a C-PCM continuum of water with SMD's radii (but at least 2 Å for metals), then converged the lowest candidates, followed each saddle downhill to both its ends by relaxations in short steps, and gave the vibrations, by differences of its forces. Its basis is def2-SVP on H to F, and def2-TZVP on heavier atoms without the main groups' f functions, with diffuse functions on N, chalcogens and halogens. Every structure, vibration and energy here is from DFT or beyond. ", "energies": "Final energies are single points by PySCF, in the def2-TZVPD basis with density fitting, in SMD's continuum of water at 25 °C, with SMD18's radii for Br and I and at least 2 Å for each metal. Elements past Kr have def2's scalar-relativistic core potentials, and there is no other relativity, no spin–orbit coupling and no counterpoise correction. The second continuum is C-PCM, with 1.2 times the van der Waals radii (1.32 Å for H, and at least 2.4 Å for metals) and no surface tensions. The values in a vacuum are on the same structures. There most ions with two or more negative charges don't bind their last electrons, which only the basis holds in. CCSD(T) is a composite estimate of its basis limit in a vacuum, with ωB97M-V's solvation energy added: Hartree–Fock in quadruple zeta, MP2's correlation extrapolated from triple and quadruple zeta (both by PySCF), and Psi4's DLPNO-CCSD(T) less its local MP2 in triple zeta, with its normal cut-offs, but for a tight one on pairs and looser ones on triples. The bases are jun-cc-pV(n+d)Z for H, B to F and Al to Cl, cc-pwCVnZ for the d block, and aug-cc-pwCVnZ less its highest diffuse shell for the heavier p block, with core potentials from Cu on. The d block's outer cores and the heavier p block's d shells are correlated, and other cores are frozen. On 14 small reactions of ours, the local approximation was 0.014 eV (0.6% of their mean size) from canonical CCSD(T) on average, and at most 0.04 eV (3%), and bound every complex a little too weakly.", "charges_and_bond_orders": "Charges, Wiberg's bond orders (both in intrinsic atomic orbitals) and frontier levels are ωB97M-V's in SMD. Atoms are numbered by their lines in that point's own structure, and angles are in degrees.", "free_energies": "A free energy adds to each method's energy the zero-point and thermal terms of a rigid rotor and harmonic oscillator, with Grimme's free-rotor entropy for soft modes, at 1 mol/L. Each state is the lowest arrangement that was found for it, with no symmetry number or entropy of conformers, so values are for one bond. Changes of conformer and of hydrogen bonds, the moves of protons away from an intermediate's centre or within the reactants' and products' complexes, and a metal's uptake of water are all taken to be fast.", "barriers_and_rates": "The barrier is the largest rise in free energy along the path, from the separate reactants, their complex, or any intermediate that is reached before that rise's top. B3LYP-D4, with estimated thermal terms, judges which minima off the path are so reached. But where such a minimum seemed deep enough to raise the barrier, and its way in lay within about 30 kJ/mol of that top, ωB97M-V at 25 °C settles it for all methods. Every method's barrier is along the path that is lowest by ωB97M-V, which needn't be its own lowest. Rates are Eyring's, with no tunnelling or recrossing. The continuum is that of pure water at 25 °C at every temperature, which is a rough stand-in for a hot or concentrated bath, and its own entropy is counted in the energy. Bringing molecules together costs a gas's entropy here, so a barrier from the separate reactants probably grows too fast with temperature, by roughly 15 kJ/mol in 100 K, and these rates give no reliable activation energy."}, "known_errors": "These calculations missed their check against measurements, in every method. On 31 measured rates of molecules in water, ωB97M-V's barriers are 13 kJ/mol (17%) off on average, which is over a hundredfold in rate. It orders 49 of 53 clearly different pairs of molecules' rates rightly, but its differences are about as far off as the measured ones are large. Against 19 etch rates of Si, Ge and their compounds, each taken as one site's barrier, it's 27 kJ/mol (30%) off, and orders only 16 of 21 clear pairs rightly, so it doesn't predict selectivities. Its 22 activation energies are 30 kJ/mol (51%) too low on average. No molecule tested an oxidation, fluoride's attack on Si, or any bond of Si or Ge but Si–O, and nothing tested HfO₂, ZrO₂, a low-k film or any III–V compound but AlN. For Si–O bonds, ωB97M-V's barriers are 13 kJ/mol (19%) too high on average for four methylsiloxanes with H₃O⁺ and OH⁻, but 30 (30%) too low against six etch rates of silica. Water's own path also runs in such a bath, so a barrier above water's doesn't mean that this etchant slows the step. In our own tests, three new searches in place of the one, with an earlier and less thorough way of following them up, moved 102 barriers by 4 kJ/mol (6%) on average, 13 of them by over 10, and by at most 26. Converging and vibrating the structures again in a triple-zeta basis on every atom moved 21 smaller cases' barriers by 1.2 kJ/mol (1.4%) on average, and by at most 4. The forces leave out the grid's response. Adding it, on a finer grid, moved 34 structures' free energies by 0.3 kJ/mol on average (0.4% of a typical barrier), and by at most 3.", "separate_reactants": {"about": "The zero of every level is the cluster alone at 1 mol/L, and the etchant together with its waters at 1 mol/L, each in the continuum.", "cluster": {"centre": "Si2", "centre's_charge": 1.73, "centre's_neighbours": [{"atoms": "Si2–O5", "group": "O(Si), which leaves", "length_ang": 1.656, "bond_order": 0.71, "charge": -1.01, "hydrogen_bonds_accepted": 0}, {"atoms": "Si2–C1", "group": "CH₃", "length_ang": 1.851, "bond_order": 0.82, "charge": -0.93, "angle_from_the_leaving_atom": 110}, {"atoms": "Si2–C3", "group": "CH₃", "length_ang": 1.852, "bond_order": 0.81, "charge": -0.93, "angle_from_the_leaving_atom": 107}, {"atoms": "Si2–O4", "group": "OH", "length_ang": 1.665, "bond_order": 0.75, "charge": -0.91, "hydrogen_bonds_accepted": 0, "angle_from_the_leaving_atom": 109}], "highest_filled_eV": -10.404, "lowest_empty_eV": 0.868}, "etchant_with_its_waters": {"molecules": "H₃PO₄ + 4 H₂O", "highest_filled_eV": -11.133}}, "mechanism": "associative: the centre takes a new group, and the bond breaks afterwards", "lowest_path_found": [{"point": "the reactants' complex", "molecules": "Si₂C₂H₁₀O₂ + H₃PO₄ + 4 H₂O", "free_energy_at_25_C_kJ_per_mol": {"ωB97M-V": 21.8, "PBE0-D3(BJ)": 15.8, "r²SCAN-D4": 16.6, "LC-ωPBE-D3(BJ)": 19.7, "ωB97M-V in C-PCM": 28.2}, "energy_without_thermal_terms_by_ωB97M-V_kJ_per_mol": -42.9, "centre": "Si2", "centre's_charge": 1.72, "centre's_neighbours": [{"atoms": "Si2–O5", "group": "O(Si), which leaves", "length_ang": 1.649, "bond_order": 0.72, "charge": -1.01, "hydrogen_bonds_accepted": 0}, {"atoms": "Si2–C1", "group": "CH₃", "length_ang": 1.853, "bond_order": 0.82, "charge": -0.93, "angle_from_the_leaving_atom": 109}, {"atoms": "Si2–C3", "group": "CH₃", "length_ang": 1.849, "bond_order": 0.83, "charge": -0.91, "angle_from_the_leaving_atom": 108}, {"atoms": "Si2–O4", "group": "OH", "length_ang": 1.671, "bond_order": 0.71, "charge": -0.87, "hydrogen_bonds_accepted": 1, "angle_from_the_leaving_atom": 108}]}, {"point": "saddle 1", "what": "Between the two ends of its descents, Si2–O15 forms, H27 moves from O7 to O5 and H28 moves from O8 to O7.", "unstable_mode_per_cm": "424i", "that_mode_mostly_changes": ["O7–H27", "O5–H27"], "free_energy_at_25_C_kJ_per_mol": {"ωB97M-V": 99.7, "PBE0-D3(BJ)": 98.8, "r²SCAN-D4": 92.3, "LC-ωPBE-D3(BJ)": 98.3, "ωB97M-V in C-PCM": 107.0}, "energy_without_thermal_terms_by_ωB97M-V_kJ_per_mol": 31.6, "centre": "Si2", "centre's_charge": 1.64, "centre's_neighbours": [{"atoms": "Si2–O5", "group": "OH(Si), which leaves", "length_ang": 1.886, "bond_order": 0.43, "charge": -0.89, "hydrogen_bonds_accepted": 0}, {"atoms": "Si2–C1", "group": "CH₃", "length_ang": 1.865, "bond_order": 0.83, "charge": -0.91, "angle_from_the_leaving_atom": 92}, {"atoms": "Si2–C3", "group": "CH₃", "length_ang": 1.861, "bond_order": 0.83, "charge": -0.91, "angle_from_the_leaving_atom": 95}, {"atoms": "Si2–O4", "group": "OH", "length_ang": 1.677, "bond_order": 0.73, "charge": -0.86, "hydrogen_bonds_accepted": 1, "angle_from_the_leaving_atom": 91}, {"atoms": "Si2–O15", "group": "OH₂", "length_ang": 2.056, "bond_order": 0.32, "charge": -0.71, "hydrogen_bonds_accepted": 0, "angle_from_the_leaving_atom": 173}], "other_changing_bonds": [{"atoms": "O5–H27", "length_ang": 1.161, "bond_order": 0.46}, {"atoms": "O7–H27", "length_ang": 1.262, "bond_order": 0.37}]}, {"point": "intermediate 1", "what": "an adduct", "molecules": "Si₂C₂H₁₃O₃⁺ + H₂PO₄⁻ + 3 H₂O", "free_energy_at_25_C_kJ_per_mol": {"ωB97M-V": 92.4, "PBE0-D3(BJ)": 94.1, "r²SCAN-D4": 94.6, "LC-ωPBE-D3(BJ)": 92.2, "ωB97M-V in C-PCM": 104.7}, "energy_without_thermal_terms_by_ωB97M-V_kJ_per_mol": 29.2, "centre": "Si2", "centre's_charge": 1.65, "centre's_neighbours": [{"atoms": "Si2–O5", "group": "OH(Si), which leaves", "length_ang": 2.112, "bond_order": 0.26, "charge": -0.85, "hydrogen_bonds_accepted": 0}, {"atoms": "Si2–C1", "group": "CH₃", "length_ang": 1.858, "bond_order": 0.85, "charge": -0.9, "angle_from_the_leaving_atom": 87}, {"atoms": "Si2–C3", "group": "CH₃", "length_ang": 1.86, "bond_order": 0.84, "charge": -0.9, "angle_from_the_leaving_atom": 87}, {"atoms": "Si2–O4", "group": "OH", "length_ang": 1.675, "bond_order": 0.71, "charge": -0.86, "hydrogen_bonds_accepted": 1, "angle_from_the_leaving_atom": 81}, {"atoms": "Si2–O13", "group": "OH₂", "length_ang": 1.858, "bond_order": 0.47, "charge": -0.72, "hydrogen_bonds_accepted": 0, "angle_from_the_leaving_atom": 175}], "imaginary_modes_counted_as_real_per_cm": ["69i"]}, {"point": "saddle 2", "what": "Between the two ends of its descents, Si2–O5 breaks and H31 moves from O13 to O8.", "unstable_mode_per_cm": "61i", "that_mode_mostly_changes": ["Si2–O5"], "free_energy_at_25_C_kJ_per_mol": {"ωB97M-V": 92.8, "PBE0-D3(BJ)": 94.2, "r²SCAN-D4": 94.5, "LC-ωPBE-D3(BJ)": 92.8, "ωB97M-V in C-PCM": 104.0}, "energy_without_thermal_terms_by_ωB97M-V_kJ_per_mol": 30.3, "centre": "Si2", "centre's_charge": 1.66, "centre's_neighbours": [{"atoms": "Si2–O5", "group": "OH(Si), which leaves", "length_ang": 2.237, "bond_order": 0.21, "charge": -0.86, "hydrogen_bonds_accepted": 0}, {"atoms": "Si2–C1", "group": "CH₃", "length_ang": 1.855, "bond_order": 0.85, "charge": -0.9, "angle_from_the_leaving_atom": 85}, {"atoms": "Si2–C3", "group": "CH₃", "length_ang": 1.857, "bond_order": 0.85, "charge": -0.9, "angle_from_the_leaving_atom": 85}, {"atoms": "Si2–O4", "group": "OH", "length_ang": 1.671, "bond_order": 0.72, "charge": -0.86, "hydrogen_bonds_accepted": 1, "angle_from_the_leaving_atom": 80}, {"atoms": "Si2–O13", "group": "OH₂", "length_ang": 1.827, "bond_order": 0.5, "charge": -0.72, "hydrogen_bonds_accepted": 0, "angle_from_the_leaving_atom": 176}], "other_changing_bonds": [{"atoms": "O8–H31", "length_ang": 1.426, "bond_order": 0.24}, {"atoms": "O13–H31", "length_ang": 1.059, "bond_order": 0.59}]}, {"point": "the products' complex", "molecules": "SiC₂H₈O₂ + H₃PO₄ + SiH₄O + 3 H₂O", "free_energy_at_25_C_kJ_per_mol": {"ωB97M-V": 24.8, "PBE0-D3(BJ)": 15.6, "r²SCAN-D4": 14.4, "LC-ωPBE-D3(BJ)": 21.5, "ωB97M-V in C-PCM": 20.9}, "energy_without_thermal_terms_by_ωB97M-V_kJ_per_mol": -29.5, "centre": "Si2", "centre's_charge": 1.72, "centre's_neighbours": [{"atoms": "Si2–O5", "group": "OH(Si), which leaves", "length_ang": 3.789, "bond_order": 0, "charge": -0.9, "hydrogen_bonds_accepted": 1}, {"atoms": "Si2–C1", "group": "CH₃", "length_ang": 1.854, "bond_order": 0.82, "charge": -0.93}, {"atoms": "Si2–C3", "group": "CH₃", "length_ang": 1.848, "bond_order": 0.84, "charge": -0.92}, {"atoms": "Si2–O4", "group": "OH", "length_ang": 1.665, "bond_order": 0.73, "charge": -0.89, "hydrogen_bonds_accepted": 1}, {"atoms": "Si2–O7", "group": "OH", "length_ang": 1.674, "bond_order": 0.71, "charge": -0.88, "hydrogen_bonds_accepted": 1}], "imaginary_modes_counted_as_real_per_cm": ["88i"]}], "barrier": {"at_25_C_kJ_per_mol": {"ωB97M-V": 99.7, "PBE0-D3(BJ)": 98.8, "r²SCAN-D4": 94.6, "LC-ωPBE-D3(BJ)": 98.3, "ωB97M-V in C-PCM": 107.0}, "range_over_the_methods_kJ_per_mol": 12.4, "that_range_as_percent_of_ωB97M-V's_barrier": 12, "by_ωB97M-V_it_runs": "from the separate reactants to saddle 1", "its_parts_by_ωB97M-V_kJ_per_mol": {"energy_in_a_vacuum": -2.6, "the_continuum": 34.2, "zero_point_energy": 7.1, "thermal_enthalpy": -4.1, "minus_T_times_entropy": 65.2}, "the_same_rise_by_the_structures'_B3LYP-D4_kJ_per_mol": 100.1}, "rates": [{"celsius": 25, "barrier_by_ωB97M-V_kJ_per_mol": 99.7, "log10_of_the_rate_per_second_with_1_mol_per_L_of_etchant": {"ωB97M-V": -4.7, "PBE0-D3(BJ)": -4.5, "r²SCAN-D4": -3.8, "LC-ωPBE-D3(BJ)": -4.4, "ωB97M-V in C-PCM": -5.9}, "log10_of_the_dilute_rate_constant_from_the_separate_reactants_by_ωB97M-V_L_per_mol_s": -4.7}, {"celsius": 80, "barrier_by_ωB97M-V_kJ_per_mol": 111.6, "log10_of_the_rate_per_second_with_1_mol_per_L_of_etchant": {"ωB97M-V": -3.6, "PBE0-D3(BJ)": -3.5, "r²SCAN-D4": -2.7, "LC-ωPBE-D3(BJ)": -3.4, "ωB97M-V in C-PCM": -4.7}}, {"celsius": 160, "barrier_by_ωB97M-V_kJ_per_mol": 129.1, "log10_of_the_rate_per_second_with_1_mol_per_L_of_etchant": {"ωB97M-V": -2.6, "PBE0-D3(BJ)": -2.5, "r²SCAN-D4": -1.7, "LC-ωPBE-D3(BJ)": -2.4, "ωB97M-V in C-PCM": -3.5}}], "net_reaction": {"about": "That bond's reaction with the neutral reagent, between separate molecules in the continuum with no explicit water, each at 1 mol/L but for water, which is pure. Against eight measured equilibria, ωB97M-V's net reactions are 28 kJ/mol (109%) too favourable for the four in which HF replaces a borate's OH, and 6 (47%) off on average for the rest.", "smiles": "C[Si](C)(O)O[SiH3] + O >> C[Si](C)(O)O + O[SiH3]", "free_energy_at_25_C_kJ_per_mol": {"ωB97M-V": 6.8, "PBE0-D3(BJ)": 7.6, "r²SCAN-D4": 6.5, "LC-ωPBE-D3(BJ)": 8.9, "CCSD(T)": 8.8, "ωB97M-V in C-PCM": 7.4}, "energy_without_thermal_terms_by_ωB97M-V_kJ_per_mol": 20.9}, "starts_in_the_search": 9950, "series": ["Si–OSiH₃, with OH or CH₃ on the centre, in which what changes is the number of CH₃ groups on the centre", "Si(CH₃)₂(OH)–OSiH₃ with each etchant"], "structures_ang": {"the separate cluster": ["C 1.816 -0.367 -0.385", "Si -0.008 -0.113 -0.574", "C -0.929 -1.588 -1.212", "O -0.174 1.186 -1.602", "O -0.674 0.280 0.891", "Si -0.570 1.307 2.169", "H 2.277 -0.633 -1.350", "H 2.020 -1.183 0.328", "H 2.305 0.546 -0.009", "H -0.834 -2.437 -0.515", "H -0.529 -1.900 -2.190", "H -2.001 -1.363 -1.333", "H -1.065 1.419 -1.903", "H 0.836 1.416 2.635", "H -1.414 0.773 3.263", "H -1.056 2.657 1.786"], "the reactants' complex": ["C 0.206 -0.337 -3.941", "Si 0.023 -0.454 -2.101", "C -0.978 -1.891 -1.506", "O -0.745 0.911 -1.521", "O 1.519 -0.540 -1.412", "Si 3.003 0.113 -1.173", "O 0.988 -1.615 2.011", "O 1.109 0.919 1.543", "P -0.225 1.701 1.801", "O -1.361 0.983 0.969", "O -0.668 1.496 3.292", "O -0.047 3.137 1.472", "O -1.026 -1.047 3.825", "O 0.389 3.324 -1.293", "O -2.881 -1.208 1.880", "H 0.733 -1.220 -4.337", "H 0.785 0.560 -4.217", "H -0.779 -0.274 -4.430", "H -1.040 -1.891 -0.405", "H -0.522 -2.841 -1.826", "H -2.003 -1.848 -1.908", "H -0.293 1.800 -1.577", "H 3.570 -0.428 0.083", "H 3.894 -0.255 -2.303", "H 2.925 1.592 -1.093", "H 0.307 -1.602 2.722", "H 0.573 -2.083 1.269", "H 1.077 -0.091 1.686", "H -1.172 0.931 -0.034", "H -0.806 0.534 3.578", "H -1.246 -1.364 4.715", "H -1.804 -1.248 3.241", "H 0.289 3.366 -0.313", "H 1.346 3.268 -1.441", "H -2.723 -1.951 1.277", "H -2.417 -0.449 1.466"], "saddle 1": ["C -0.936 -1.869 0.438", "Si -0.473 -0.840 -1.047", "C -0.584 -1.567 -2.757", "O -0.186 0.809 -0.947", "O 1.365 -1.197 -0.822", "Si 2.628 -1.339 -1.914", "O 2.015 -0.880 1.491", "O 1.114 1.459 2.155", "P -0.330 1.881 2.330", "O -0.407 3.161 3.296", "O -0.883 2.476 0.957", "O -1.278 0.865 2.891", "O -3.378 0.279 1.285", "O 2.256 1.820 -0.330", "O -2.448 -0.269 -1.116", "H -0.248 -2.720 0.541", "H -1.962 -2.254 0.356", "H -0.873 -1.269 1.358", "H 0.064 -1.021 -3.461", "H -1.608 -1.541 -3.155", "H -0.250 -2.617 -2.739", "H 0.760 1.096 -0.876", "H 3.878 -1.245 -1.130", "H 2.544 -2.651 -2.594", "H 2.551 -0.252 -2.915", "H 1.631 -1.576 2.047", "H 1.678 -1.067 0.289", "H 1.620 -0.001 1.806", "H 0.238 3.858 3.088", "H -0.724 1.852 0.187", "H -3.963 1.050 1.304", "H -2.623 0.507 1.891", "H 2.321 2.751 -0.592", "H 1.931 1.837 0.601", "H -2.824 -0.011 -0.213", "H -2.617 0.486 -1.702"], "intermediate 1": ["C 0.850 0.409 -2.156", "Si 0.088 -0.418 -0.678", "C -0.625 -2.135 -0.716", "O 0.455 0.276 0.802", "O 1.973 -1.317 -0.359", "Si 2.823 -1.213 1.081", "O 2.911 -2.751 -2.338", "O -1.335 2.928 -0.520", "P -0.554 3.630 0.574", "O 0.891 2.940 0.706", "O -0.351 5.100 0.443", "O -1.272 3.359 1.984", "O -1.548 0.449 -0.831", "O -3.509 -0.371 0.817", "O -1.619 0.727 2.479", "H 1.268 -0.348 -2.839", "H 1.682 1.055 -1.835", "H 0.126 1.019 -2.714", "H -1.692 -2.143 -0.984", "H -0.508 -2.607 0.272", "H -0.078 -2.757 -1.442", "H -0.280 0.363 1.460", "H 3.278 0.171 1.329", "H 4.007 -2.091 0.905", "H 2.010 -1.716 2.208", "H 2.545 -2.406 -3.169", "H 2.609 -3.673 -2.300", "H 2.337 -1.883 -1.109", "H 0.844 1.946 0.738", "H -1.451 2.399 2.179", "H -1.492 1.483 -0.695", "H -3.688 -1.325 0.840", "H -2.304 0.115 -0.274", "H -4.374 0.054 0.703", "H -2.393 0.306 2.038", "H -1.625 0.425 3.400"], "saddle 2": ["C 0.872 0.396 -2.137", "Si 0.032 -0.389 -0.681", "C -0.657 -2.113 -0.706", "O 0.448 0.284 0.790", "O 2.004 -1.389 -0.339", "Si 2.905 -1.169 1.045", "O 2.912 -2.833 -2.357", "O -1.354 2.940 -0.508", "P -0.587 3.627 0.610", "O 0.863 2.949 0.734", "O -0.403 5.101 0.508", "O -1.312 3.317 2.006", "O -1.562 0.488 -0.846", "O -3.528 -0.329 0.775", "O -1.623 0.678 2.486", "H 1.244 -0.380 -2.824", "H 1.739 0.984 -1.801", "H 0.193 1.058 -2.694", "H -1.725 -2.128 -0.969", "H -0.534 -2.579 0.285", "H -0.109 -2.733 -1.432", "H -0.268 0.342 1.473", "H 3.329 0.240 1.188", "H 4.112 -2.023 0.903", "H 2.145 -1.605 2.237", "H 2.509 -2.500 -3.175", "H 2.633 -3.761 -2.305", "H 2.359 -1.954 -1.086", "H 0.826 1.954 0.752", "H -1.469 2.351 2.193", "H -1.501 1.535 -0.698", "H -3.734 -1.278 0.760", "H -2.331 0.155 -0.302", "H -4.382 0.124 0.680", "H -2.399 0.275 2.032", "H -1.646 0.369 3.405"], "the products' complex": ["C -0.108 -0.612 3.599", "Si -0.058 0.684 2.273", "C 0.050 2.430 2.870", "O -1.429 0.599 1.334", "O -1.765 -1.525 -0.288", "Si -3.188 -1.784 -1.100", "O 1.280 0.411 1.305", "O 1.413 1.260 -1.132", "P 0.641 0.397 -2.193", "O 0.400 -1.004 -1.715", "O -0.657 1.165 -2.590", "O 1.476 0.463 -3.512", "O 3.540 -1.103 -3.639", "O 1.787 -2.047 0.403", "O -1.955 2.281 -0.706", "H -0.184 -1.620 3.159", "H -0.981 -0.459 4.255", "H 0.802 -0.575 4.220", "H -0.843 2.697 3.458", "H 0.122 3.126 2.019", "H 0.937 2.570 3.507", "H -1.595 -0.234 0.822", "H -3.541 -0.615 -1.945", "H -4.226 -1.987 -0.064", "H -3.090 -2.987 -1.965", "H 1.345 0.958 -0.161", "H 1.531 -0.535 1.109", "H 2.284 -0.154 -3.545", "H -0.945 -1.357 -0.836", "H -1.177 1.625 -1.824", "H 3.269 -2.032 -3.558", "H 4.147 -0.957 -2.895", "H 2.719 -2.207 0.191", "H 1.369 -1.770 -0.447", "H -1.770 1.736 0.104", "H -1.599 3.162 -0.514"]}, "run_times": ["search by a learned potential (OrbMol-v2) plus a model of solvation (36 atoms): 1,102 s on 32 vCPUs (AMD EPYC).", "convergence of saddles, with the descents to their ends, by B3LYP-D4 in C-PCM water, in PySCF, 3 runs (36 atoms): 1,138 to 2,324 s each on 16 vCPUs (AMD EPYC).", "relaxation of the lowest candidates by B3LYP-D4 in C-PCM water, in PySCF, 5 runs (36 atoms): 60 to 872 s each on 16 vCPUs (AMD EPYC, Intel Xeon).", "vibrations by B3LYP-D4 in C-PCM water, in PySCF, 5 runs (36 atoms): 1,185 to 1,522 s each on 32 vCPUs (AMD EPYC, Intel Xeon).", "search by a learned potential (OrbMol-v2) plus a model of solvation, 3 runs (13 to 20 atoms): 90 to 636 s each on 16 vCPUs (AMD EPYC, Intel Xeon).", "relaxation of the lowest candidates by B3LYP-D4 in C-PCM water, in PySCF, 4 runs (3 to 16 atoms): 17 to 162 s each on 4 vCPUs (AMD EPYC).", "vibrations by B3LYP-D4 in C-PCM water, in PySCF, 2 runs (16 to 20 atoms): 156 to 343 s each on 16 vCPUs (AMD EPYC).", "relaxation of the lowest candidates by B3LYP-D4 in C-PCM water, in PySCF (20 atoms): 182 s on 8 vCPUs (AMD EPYC).", "search by a learned potential (OrbMol-v2) plus a model of solvation, 2 runs (3 to 6 atoms): 10 to 18 s each on 4 vCPUs (AMD EPYC).", "vibrations by B3LYP-D4 in C-PCM water, in PySCF, 3 runs (3 to 13 atoms): 7 to 189 s each on 4 vCPUs (AMD EPYC).", "def2-TZVPD single points in PySCF, in four functionals in SMD water, and in ωB97M-V also in C-PCM and a vacuum, 5 runs (36 atoms): 762 to 1,238 s each on 8 vCPUs (AMD EPYC).", "def2-TZVPD single points in PySCF, in four functionals in SMD water, and in ωB97M-V also in C-PCM and a vacuum, 5 runs (3 to 20 atoms): 18 to 464 s each on 4 vCPUs (AMD EPYC, Intel Xeon)."]}